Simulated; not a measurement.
{"formula": "ErPdZn", "space_group": "P-62m", "property": "plasma frequency and Fermi velocity", "method": {"name": "r²SCAN", "program": "Our DFT code and BoltzTraP2 26.3.1", "known_error": "In our tests on 28 metals, its plasma frequencies missed the measured ones by 13% in the median and were mostly too high, most of all in the magnets Fe and FeSn, at 1.7 and 2.6 times the measured."}, "notes": ["BoltzTraP2 interpolated the bands from 666 irreducible k-points. The sums over the Fermi surface are at 300 K, without spin–orbit coupling. The plasma frequency is Drude's, unscreened. All electrons are taken to have one mean free path λ, which isn't calculated. Correlations that make electrons heavier are left out.", "The remaining notes are on the crystal's structure and ground state.", "A real form can lie above another if it is made at high pressure or temperature. DFT can also misrank two forms, as r²SCAN puts rutile above anatase, and hcp Co above bcc.", "Er is calculated as trivalent, with its 4f electrons held in the core, so their moment and levels are left out. Its PAW file is pslibrary's, regenerated with an added f projector that was set by agreement with VASP."], "caution": "The crystal's structure or ground state is in some doubt; see the notes after the results.", "structure": {"cell": {"a": 7.196, "c": 3.794}, "sites": [["Er", "3f", 0.4044, 0, 0], ["Pd", "1a", 0, 0, 0], ["Pd", "2d", "1/3", "2/3", 0.5], ["Zn", "3g", 0.7481, 0, 0.5]], "relaxed_in": "r²SCAN", "starting_structure": "a calculated one from the Materials Project"}, "values": {"plasma_frequency_eV": 3.88, "rms_fermi_velocity_1e5_m_per_s": 3.98, "resistivity_times_mean_free_path_1e-16_ohm_m2": 14.7, "lowest_plasma_frequency_eV": 3.28, "highest_plasma_frequency_eV": 4.87, "resistivity_times_mean_free_path_along_best_axis_1e-16_ohm_m2": 9.29, "resistivity_times_mean_free_path_along_worst_axis_1e-16_ohm_m2": 20.6}, "ground_state": {"method": "r²SCAN", "program": "our DFT code", "energy_above_hull_meV_per_atom": 14, "magnetic_order_without_4f_moments": "none"}, "notes_on_the_results": {"notes": ["The plasma frequency is 3.28 eV in the ab plane and 4.87 along c, with a root mean square of 3.88. On their own k-mesh, these sums have 0.69 states per eV and atom at the Fermi level.", "The resistivity times λ is 20.6 × 10⁻¹⁶ Ω m² in the ab plane and 9.29 along c, with a harmonic mean of 14.7.", "The remaining notes are on the crystal's structure and ground state.", "The crystal lies 14 meV per atom above another structure of this formula, one built by analogy with a form of ErPtZn, in space group Pnma."]}, "run_times": {"this_property": ["Our DFT code, r²SCAN single point with band energies, 2 runs (9 atoms, 396 k-points): 18 s (bands at 56 k-points) and 23 s (bands at 108 k-points) on 4 vCPUs (AMD EPYC).", "Our DFT code, r²SCAN single point with band energies, 5 runs (9 atoms, 396 k-points): from 20 s (bands at 320 k-points) to 28 s (bands at 666 k-points) on 16 vCPUs (AMD EPYC), summing to 1.9 min.", "BoltzTraP2, band interpolation and Boltzmann transport, 4 runs (9 atoms, 6 bands): from 7 s (273 irreducible k-points) to 8 s (666 irreducible k-points) on 4 vCPUs (AMD EPYC), summing to 31 s.", "Together these used 35 vCPU-minutes."]}}